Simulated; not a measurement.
{"step": "CH3O* → CH3* + O*", "face": "Mo(110)", "about": "Part of a network of reactions for the thermal atomic layer deposition of Mo on itself. The slab was cut from the crystal at rev-vdW-DF2's lattice (a = 3.149 Å), and is 6.7 Å thick, with its lowest 50% of atoms held. In rev-vdW-DF2's tests of this slab with Cl, CO and an adatom, a finer k-mesh than the energies' moved an energy of adsorption by up to 0.03 eV (1.5%), a wider cell (where the site was the same) by 0.02 eV (0.8%), and more held layers by 0.02 eV (0.9%), where the percentages are of those energies' mean size. ", "method": "Plane-wave PAW DFT in our DFT code. rev-vdW-DF2 made the structures and vibrations, from starts that learned potentials proposed, and r²SCAN+rVV10, optB88-vdW and RPBE are single points on those structures. optB88-vdW is close kin to rev-vdW-DF2, so their agreement shows little, and RPBE has no dispersion, so it binds large fragments too weakly. A star marks what is adsorbed. Each fragment is alone in its cell on a clean face, where a film that grows is crowded and rough. Energies are electronic, with no zero-point energy unless they say so. The slab is Mo64, with its lowest 32 atoms held, in a cell of 1.12 nm² by 22.5 Å, with a dipole correction. Its k-mesh is 2×2 shifted for structures and 3×3 for energies, which are extrapolated from a Gaussian smearing of 0.2 eV. Each energy had a search for lower electronic states. rev-vdW-DF2's also tested for a magnet, and the other methods have spin only where it found one. Wavenumbers are with the slab held still, so by the reduced mass the stretch of a bond to one of its atoms is too low, by up to about half where that atom is much the lighter. Reactants and products are each at their lowest found, and apart, from runs that aren't among those timed here. Atoms count as bonded within 1.22 times the sum of their covalent radii plus 0.1 Å, and hollows of different stacking aren't told apart.", "search": "The learned potential PET-MAD began 18 scans and 40 guesses with the bonds half made, and refined the lowest, which it also tried at 24 other places. DFT tried 3 of the lowest paths, and a lower one may exist. Moves between sites and conformers are taken to be faster than the step. One calculator jumped between all these structures, which is the likely cause of any warning on its trajectory's energy.", "known_errors": ["Against 15 barriers of small molecules on Ru, Rh, Ir and NiAl, derived from measurements (three are those of functionals that match molecular beams, one of them RPBE), the mean absolute error was 0.41 eV (46% of the mean size) in rev-vdW-DF2, 0.50 (55%) in r²SCAN+rVV10, 0.35 (39%) in optB88-vdW and 0.16 (18%) in RPBE. On average rev-vdW-DF2 put the 7 from the gas 0.56 eV (77%) too low, the 5 splittings on the surface 0.29 eV (31%) too low and the 3 recombinations 0.28 eV (22%) too high. In rev-vdW-DF2, 29 differences between them of over 0.2 eV (0.87 on average) were 58% off, and 86% had the right sign. So rev-vdW-DF2 missed our pass mark (0.2 eV and 25%, with differences under 50% off and 85% right in sign). RPBE met it. Trends between faces are barely tested. No measured case had a halogen, a precursor or a large ligand, or was on Mo or a silicide.", "A random 162 steps were searched again on PET-MAD alone, about three times as hard and from another seed. In rev-vdW-DF2 its top was over 0.1 eV lower (about 14% of a typical barrier) in 24, and that much higher in 11. Only 10 of the lower ones were converged saddles that lead to the products, and those were at most 0.5 eV lower.", "As a test of the program alone, VASP made r²SCAN+rVV10 single points on the same structures for 1099 steps of smaller fragments without spin. Its barriers differed from our DFT code's by a mean 0.004 eV (0.6% of their mean size), and by at most 0.03."], "outcome": "The top is a saddle that was converged on DFT's forces, with a negative curvature along its mode. DFT relaxations from its two sides gave the structures before and after it. Those could stop at 0.05 eV/Å, so either may be a shelf and no true minimum.", "top_above_the_reactants_eV": {"rev-vdW-DF2": 1.2, "r²SCAN+rVV10": 1.34, "optB88-vdW": 1.19, "RPBE": 1.17, "range": "0.17 eV, 14% of their mean size (0.15 eV without RPBE)"}, "reaction_energy_eV": {"rev-vdW-DF2": -1.51, "r²SCAN+rVV10": -1.65, "optB88-vdW": -1.44, "RPBE": -1.38, "range": "0.27 eV, 18% of their mean size (0.21 eV without RPBE)", "signs": "agree"}, "rates": {"about": "By transition-state theory, at kT/h over the highest in free energy of the top and the two sides, with no tunnelling, diffusion or count of equivalent paths. Where two fragments meet, a constant is per site, and is to be multiplied by both coverages. The adsorbate's atoms vibrate harmonically on a rigid slab, with imaginary modes and those under 50 cm⁻¹ raised to that, which understates the entropy of what is loosely bound.", "°C": [200, 300, 400], "forward": {"rev-vdW-DF2_zero_point_change_to_the_top_eV": -0.14, "rev-vdW-DF2_prefactor_over_the_top_at_300_°C_per_s": "3.7e+13", "log10_rate_constant_per_s": {"rev-vdW-DF2": [2.1, 4.2, 5.7], "r²SCAN+rVV10": [0.6, 3.0, 4.7], "optB88-vdW": [2.3, 4.3, 5.8], "RPBE": [2.4, 4.5, 5.9], "range": [1.8, 1.5, 1.2], "range_without_RPBE": [1.7, 1.3, 1.1]}}, "backward": {"rev-vdW-DF2_zero_point_change_to_the_top_eV": 0.01, "rev-vdW-DF2_prefactor_over_the_top_at_300_°C_per_s": "1.5e+14", "log10_rate_constant_per_s": {"rev-vdW-DF2": [-14.9, -9.7, -6.1], "r²SCAN+rVV10": [-17.9, -12.2, -8.2], "optB88-vdW": [-14.0, -9.0, -5.5], "RPBE": [-13.2, -8.3, -4.9], "range": [4.7, 3.9, 3.3], "range_without_RPBE": [3.9, 3.2, 2.7]}}}, "in_rev-vdW-DF2": {"apart": {"CH3O*": "O to 3 Mo", "CH3*": "C to 3 Mo", "O*": "O to 3 Mo"}, "along_the_path": {"before": {"eV_against_the_top_on_the_structures_mesh": -1.21, "parting_C1–O5_Å": 1.45, "bonded": "O to 3 Mo"}, "top": {"eV_against_the_top_on_the_structures_mesh": 0.0, "parting_C1–O5_Å": 2.02, "bonded": "O to 3 Mo"}, "after": {"eV_against_the_top_on_the_structures_mesh": -2.62, "parting_C1–O5_Å": 3.24, "bonded": "C to 3 Mo; O to 3 Mo"}}, "at_the_top": {"bonds_to_the_slab_Å": {"O5–Mo(s)": [2.08, 2.11, 2.11]}, "own_bonds_Å": {"C1–H2": 1.09, "C1–H3": 1.09, "C1–H4": 1.09}, "bader_charge_e": -0.86, "bader_charges_e": {"C1": -0.02, "H2": 0.07, "H3": 0.05, "H4": 0.05, "O5": -1.02}, "work_function_eV": {"clean": 4.84, "with_it": 4.49}, "d_band_centre_of_the_bonded_atoms_when_clean_eV": -0.21, "largest_move_of_a_slab_atom_Å": 0.13, "wavenumbers_cm-1": "514i 90i 106 145 220 338 392 566 678 988 1356 1375 3002 3159 3170", "structure_Å": "C1 0.00 0.00 2.87; H2 -0.69 0.58 3.47; H3 1.03 0.36 2.85; H4 -0.15 -1.08 2.87; O5 -1.04 0.76 1.31; Mo(s) -2.50 -0.09 0.06; Mo(s) 0.31 -0.19 0.04; Mo(s) -0.72 2.43 0.06"}}, "doubts": ["Some of these results are doubtful; see the notes after them."], "notes_on_the_results": {"doubts": ["The top has a second imaginary mode, of 90i cm⁻¹, so a lower structure may lie near."]}, "run_times": ["a search for a fragment's poses with the learned potential PET-MAD (69 atoms): 102 s on 16 vCPUs (AMD EPYC).", "a search for a step's saddles with the learned potential PET-MAD (69 atoms): 715 s on 16 vCPUs (AMD EPYC).", "rev-vdW-DF2 search for a saddle and its ends in our DFT code, with the learned potential PET-MAD choosing the steps (69 atoms): 749 s on 16 vCPUs (AMD EPYC).", "rev-vdW-DF2 relaxation of a slab in our DFT code (64 atoms): 29 s on 16 vCPUs (AMD EPYC).", "rev-vdW-DF2 single point on a slab in our DFT code, with a search for lower electronic states, 3 runs (64 to 69 atoms): 19 to 248 s each on 16 vCPUs (AMD EPYC).", "r²SCAN+rVV10 single point on a slab in our DFT code, with a search for lower electronic states, 2 runs (64 to 69 atoms): 123 to 138 s each on 16 vCPUs (AMD EPYC).", "optB88-vdW single point on a slab in our DFT code, with a search for lower electronic states, 2 runs (64 to 69 atoms): 34 to 37 s each on 16 vCPUs (AMD EPYC).", "RPBE single point on a slab in our DFT code, with a search for lower electronic states, 2 runs (64 to 69 atoms): 32 to 43 s each on 16 vCPUs (AMD EPYC).", "rev-vdW-DF2 force constants of an adsorbate by finite differences in our DFT code (69 atoms): 365 s on 16 vCPUs (AMD EPYC)."]}